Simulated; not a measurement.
{"formula": "BaFe2P2", "space_group": "I4/mmm", "property": "magnetic ground state among collinear orders", "method": {"name": "r²SCAN", "program": "dft", "known_error": "On metals of V to Ni other than oxides and halides in our tests, it told rightly whether a magnet has a net moment or is an antiferromagnet in 82 of 96, made strong magnets' net moments 14% too large on average, and gave moments to 13 of 22 that have no magnetic order."}, "notes": ["The moments are spins alone, and a site's is that within a sphere whose radius is about 0.4 of its atom's shortest bond.", "In square sheets of Fe in tetrahedra, r²SCAN gives moments that are too large, and often a gap. Real crystals with such sheets are mostly metals, with smaller moments or, as in FeSe and LiFeAs, no magnetic order.", "r²SCAN can give a metal moments that are too large, or that the real one lacks, and can choose the wrong order."], "caution": "Some of these results are doubtful; see the notes after them.", "structure": {"cell": {"a": 3.899, "c": 12.69}, "sites": [["Ba", "2a", 0, 0, 0], ["Fe", "4d", 0, 0.5, 0.25], ["P", "4e", 0, 0, 0.3472]], "relaxed_in": "r²SCAN", "starting_structure": "a measured one from the Crystallography Open Database"}, "values": {"magnetic_order": "antiferromagnetic", "kind_of_order_is_decided_in_this_method": true, "net_moment_μB_per_formula_unit": 0.0, "site_moments_μB": {"Fe": [2.55, -2.55]}, "list_of_orders": [{"order": "the ground state's order (spins opposed in half of the Fe–Fe pairs at 2.76 Å, all at 3.90 Å and all at 6.35 Å)", "energy_meV_per_magnetic_atom": -320}, {"order": "spins opposed in half of the Fe–Fe pairs at 2.76 Å, all at 3.90 Å and none at 6.35 Å", "energy_meV_per_magnetic_atom": -317}, {"order": "spins opposed in all of the Fe–Fe pairs at 2.76 Å, none at 3.90 Å and all at 6.35 Å", "energy_meV_per_magnetic_atom": -171}, {"order": "spins opposed in half of the Fe–Fe pairs at 2.76 Å, half at 3.90 Å and half at 6.35 Å", "energy_meV_per_magnetic_atom": -161}, {"order": "parallel spins", "energy_meV_per_magnetic_atom": 0}]}, "measured": ["Measurements find no magnetic order (quoted by Arnold et al., arXiv:1104.0150, 2011)."], "ground_state": {"method": "r²SCAN", "program": "dft", "energy_above_hull_meV_per_atom": 0}, "notes_on_the_results": {"notes": ["By their coarse meshes of k-points, the list's energies can be several meV off.", "Its volume ends 5% larger than in the measured structure from which it began, which is beyond the usual error.", "Spins are opposed in half of the Fe–Fe pairs at 2.76 Å and in all at 3.90 Å.", "This is the lowest state found from 23 collinear starts. The list's distances and energies, per Fe, are from rougher runs with fewer k-points, on one structure close to the final one. With the two compared states relaxed and with the full k-points, this state lies 205 meV per Fe below the state without moments. The list leaves out further states, from −152 up.", "In its magnetic order, a distortion strains the crystal by up to 1.8%, which is averaged out in the structure that is given."]}}